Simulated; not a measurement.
{"material": "amorphous Si₅₇Ca₄₃ oxynitride with 28% N", "family": "silicate glasses and oxynitrides", "design": {"base": "Si", "second": "Ca", "second_percent": 43, "third": null, "third_percent": 0, "fourth": null, "fourth_percent": 0, "nitrogen": 28}, "nominal_atomic_percent": {"Ca": 18.09, "N": 16.22, "O": 41.71, "Si": 23.98}, "method": "The learned potential PET-MAD-S 1.6 cooled 6 melts of about 99 atoms (starting temperature 3800 to 4200 K) at 83 to 93 K/ps, with its pressure corrected to DFT's, to 45% of their starting temperature, and then to 300 K in a few ps. r²SCAN+rVV10 then relaxed each glass's atoms and volume at 0 K. Springs kept the hot anions from pairing. So fast a quench leaves more disorder than a real glass has, and the composition may really crystallise or unmix. VASP then calculated the cells in r²SCAN+rVV10 at one k-point, without spin. A cell counts as relaxed if no force is over 0.15 eV/Å. A learned potential proposes how the ions follow a strain or a field, and directions in which it slides are pinned. That can leave one cell's modulus a fifth too high. The moduli are Voigt's averages, an upper bound. Neighbours are counted within 1.32 times the cation's usual distance to its three nearest anions, and their means are over the cations. The mean bond length averages each kind of bond's median. The formation energy is from the elements' crystals and molecules, whose runs had their own cutoff and k-meshes, with no correction. The electrons' responses are plain r²SCAN's. The spectrum is of independent electrons on a finer mesh, with the empty bands raised by HSE06's shift. Tauc's line is fitted where α is 30,000 to 200,000 per cm, and no gap is given where it ends well below the cells' lowest transitions. The index is at 633 nm, from ε∞ in a finite field, with that spectrum's dispersion.", "check_against_measurements": {"summary": "Against measurements on dense films and bulk glasses of oxides and oxynitrides, this method's mean error, and its root-mean-square error in a change, were: density 1% low and 5% (45 cases); Young's modulus 18% low and 21% (29 cases); index 1% high and 3% (34 cases); dielectric constant κ 3% low and 37% (76 cases); Tauc gap 13% low and 23% (31 cases, and 1 with no value). Over amorphous materials of all sorts, they were 1% high and 2% for 50 bond lengths, and 1% high and 13% for 53 coordination numbers. No formation energy or thermal conductivity was compared.", "properties": {"density": {"bar": "met", "least_change_taken_as_resolved": "12%"}, "Young's modulus": {"bar": "missed, with an error in a change of 21% (23% among films), against a bar of 11% and 64% for predicting no change", "least_change_taken_as_resolved": "26%"}, "refractive index": {"bar": "missed, with an error in a change of 4.1% among films, against a bar of 3.5% and 19% for predicting no change", "least_change_taken_as_resolved": "7%"}, "dielectric constant κ": {"bar": "missed, with an error in a change of 37% (45% among films), against a bar of 15% and 90% for predicting no change", "least_change_taken_as_resolved": "45%"}, "Tauc gap": {"bar": "missed, with an error in a change of 23%, against a bar of 9% and 39% for predicting no change", "least_change_taken_as_resolved": "26%"}, "mean bond length": {"bar": "missed, with an error in a change of 2.7% among films, against a bar of 2% and 22% for predicting no change", "least_change_taken_as_resolved": "4%"}, "mean coordination number": {"bar": "missed, with an error in a change of 13% (15% among films), against a bar of 10% and 69% for predicting no change", "least_change_taken_as_resolved": "17%"}}}, "density_g_per_cm3": {"mean": 2.866, "standard_error": 0.037, "cells": 6}, "youngs_modulus_gpa": {"mean": 92.698, "standard_error": 2.95, "cells": 6}, "refractive_index": {"mean": 1.758, "standard_error": 0.011, "cells": 4}, "static_dielectric_constant": {"mean": 10.623, "standard_error": 0.536, "cells": 4}, "tauc_gap_ev": {"mean": 5.094, "standard_error": 0.084, "cells": 4}, "mean_coordination": {"mean": 4.876, "standard_error": 0.033, "cells": 6}, "mean_bond_length_angstrom": {"mean": 2.071, "standard_error": 0.008, "cells": 6}, "formation_energy_ev_per_atom": {"mean": -2.631, "standard_error": 0.004, "cells": 6}, "reuss_lower_bound_on_youngs_modulus_gpa": 84.444, "neighbours": {"Ca": {"N": {"number": 1.333, "median_distance_angstrom": 2.537}, "O": {"number": 4.685, "median_distance_angstrom": 2.386}}, "N": {"Ca": {"number": 1.5, "median_distance_angstrom": 2.537}, "Si": {"number": 2.302, "median_distance_angstrom": 1.707}}, "O": {"Ca": {"number": 2.04, "median_distance_angstrom": 2.386}, "Si": {"number": 1.403, "median_distance_angstrom": 1.65}}, "Si": {"N": {"number": 1.556, "median_distance_angstrom": 1.707}, "O": {"number": 2.451, "median_distance_angstrom": 1.65}}}, "spectrum": {"note": "Near and below the gap it includes the defect states that so fast a quench leaves.", "photon_energy_ev": [4.1, 4.6, 5.1, 5.6, 6.1, 6.6, 7.1, 7.6, 8.1], "epsilon_2": [0.003, 0.012, 0.048, 0.136, 0.347, 0.733, 1.119, 1.541, 2.07]}, "notes_on_the_results": {"remarks": ["HSE06's highest filled and lowest empty levels at Γ, which may be a defect's, lie 4.63, 3.70, 4.14, 4.48 eV apart in the cells. It puts the six levels on each side of the gap 1.02 eV further apart, on average, than r²SCAN does.", "Tauc's line is fitted to the cells' mean r²SCAN spectrum of independent electrons, raised by that much, where α is 30,000 to 200,000 cm⁻¹. α first reaches 10,000 cm⁻¹ at 5.30 eV and 100,000 cm⁻¹ at 6.50 eV.", "The cells' own indices are 1.726, 1.772, 1.763, 1.772, and those cells' mean density is 2.885 g/cm³."]}, "run_times": ["melt and quench on the learned potential PET-MAD-S 1.6 (with VASP's single points, to correct its pressure), 6 runs (97 to 100 atoms): 6,765 to 9,117 s each on 4 vCPUs (AMD EPYC).", "r²SCAN+rVV10 relaxation in VASP, 6 runs (97 to 100 atoms): 236 to 476 s each on 16 vCPUs (AMD EPYC, Intel Xeon).", "r²SCAN response to a field in VASP, 4 runs (97 to 100 atoms): 890 to 1,940 s each on 16 vCPUs (AMD EPYC, Intel Xeon).", "r²SCAN+rVV10 force constants in VASP, 4 runs (97 to 100 atoms): 522 to 1,241 s each on 16 vCPUs (AMD EPYC, Intel Xeon).", "r²SCAN+rVV10 elastic constants in VASP, 6 runs (97 to 100 atoms): 884 to 1,566 s each on 16 vCPUs (AMD EPYC, Intel Xeon).", "HSE06 levels in VASP, 4 runs (97 to 100 atoms): 145 to 295 s each on 16 vCPUs (AMD EPYC, Intel Xeon).", "r²SCAN optical spectrum in VASP, 4 runs (97 to 100 atoms): 445 to 1,575 s each on 16 vCPUs (AMD EPYC, Intel Xeon)."]}